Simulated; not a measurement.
{"formula": "TlUOBr4", "space_group": "C2/m", "property": "relaxed structure and formation energy", "method": {"name": "r²SCAN+rVV10", "program": "dft", "known_error": "On compounds of Pa to Cm in our tests, with or without rVV10, it missed over 50 measured formation enthalpies by 0.07 to 0.08 eV per atom and 147 volumes by 2.2% on average. Its competing phases and elements may have used any of our builds. Put on one zero, their energies agreed within 0.13 meV per atom in nine of ten, but about one magnetic run in fifty ended in another state."}, "notes": ["A learned potential took the relaxation's first steps, and DFT finished it. No distortion of lower symmetry was looked for, except any that an order of spins or orbitals brings, so the crystal may be unstable against one.", "The values with spin–orbit coupling rest on a further run, with no atom moved and the spins started along c. All the others leave it out. With Pa to Cm we haven't tested the coupling's effect on the formation energy against measurement, and it can differ much between functionals and between programs.", "The hull is built from a list of measured and predicted phases of these elements, in the same method. Most of those were relaxed by a learned potential and then loosely by DFT, which in a few left the potential's cell as it was.", "In our tests the cohesive energies of Th to Cm missed by up to 1 eV per atom.", "Without spin–orbit coupling, which lowers free atoms of Tl, Pb, Bi and Po, the cohesive energy is too high.", "A label such as Br1 counts that element's sites, in the structure's order.", "Our list of phases has no other structure of this formula, so none was compared.", "A partly filled 5f shell has several states in r²SCAN, and a calculation can end in one that is up to 0.1 eV per atom above the lowest, with another gap and another ranking of the magnetic orders.", "The moments on uranium are the spins alone, without the orbital moment, which opposes the spin and is usually as large or larger. The real moments on uranium, and their order, may be quite different, or they may vanish.", "Uranium has no stable isotope, so this crystal is radioactive.", "With spin–orbit coupling a gap in r²SCAN+rVV10 is usually too narrow, so it needn't be nearer the real one than the gap without.", "r²SCAN+rVV10 can choose the wrong magnetic order, or give one to a crystal that really has none."], "values": {"formation_energy_eV_per_atom": -1.774, "energy_above_hull_meV_per_atom": 0, "cohesive_energy_eV_per_atom": 4.22, "band_gap_eV": 1.51, "gap_is_direct": false, "least_direct_gap_eV": 1.52, "density_g_per_cm3": 6.2, "volume_Å3_per_atom": 29.78, "magnetic_order": "antiferromagnetic", "kind_of_order_is_decided_in_this_method": true, "net_moment_μB_per_formula_unit": 0.0, "formation_energy_with_spin_orbit_eV_per_atom": -1.768, "band_gap_with_spin_orbit_eV": 1.26, "dimensions_of_bonding": 2, "is_polar": false, "nearest_neighbours_Å": {"U–O": 2.05, "U–Br": 2.73, "Tl–Br": 3.41}, "neighbours": {"Tl": "8 Br (4 at 3.41 and 4 at 3.44 Å) [TlBr₈ cube]", "U": "2 O at 2.05 Å (180° apart) and 4 Br (2 at 2.73 and 2 at 2.74 Å) [UO₂Br₄ octahedron]", "O": "2 U at 2.05 Å (180° apart)", "Br1": "1 U at 2.74 Å and 2 Tl at 3.44 Å", "Br2": "1 U at 2.73 Å and 2 Tl at 3.41 Å"}, "lowest_mixture_of_other_formulas": [{"formula": "TlUBr6", "space_group": "Cc", "share_of_atoms": 0.381, "formation_energy_eV_per_atom": -1.32, "structure_is_by_analogy": true}, {"formula": "UO2Br", "space_group": "Cmcm", "share_of_atoms": 0.286, "formation_energy_eV_per_atom": -2.947, "structure_is_from": "the Materials Project"}, {"formula": "Tl2UBr6", "space_group": "P2_1/c", "share_of_atoms": 0.214, "formation_energy_eV_per_atom": -1.353, "structure_is_from": "Alexandria"}, {"formula": "Tl2Br3", "space_group": "C2/c", "share_of_atoms": 0.119, "formation_energy_eV_per_atom": -0.826, "structure_is_from": "the Materials Project"}], "energy_above_that_mixture_meV_per_atom": -41}, "structure": {"cell": {"a": 13.406, "b": 4.106, "c": 7.941, "beta": 107.49}, "sites": [["Tl", "2a", 0, 0, 0], ["U", "2d", 0, 0.5, 0.5], ["O", "2c", 0, 0, 0.5], ["Br", "4i", 0.3514, 0, 0.1764], ["Br", "4i", 0.3539, 0, 0.6767]], "relaxed_in": "r²SCAN+rVV10", "before_relaxation": {"source": "a calculated one, made by putting other elements into a structure from the Materials Project or the Crystallography Open Database and relaxing it with the learned potential PET-OMat", "space_group": "C2/m", "cell": {"a": 15.179, "b": 4.15, "c": 8.099, "beta": 105.84}, "sites": [["Tl", "2a", 0, 0, 0], ["U", "2d", 0, 0.5, 0.5], ["O", "2c", 0, 0, 0.5], ["Br", "4i", 0.3693, 0, 0.1884], ["Br", "4i", 0.3703, 0, 0.6794]]}}, "notes_on_the_results": {"notes": ["Through its 8 Br, Tl shares faces with 2 Tl, and edges with 4 U. Through its 2 O and 4 Br, U shares edges with 4 Tl, and corners with 2 U (U–O–U 180°).", "The strongest bonds, judged by their lengths, form layers, and the shortest contact between those is Br–Br at 3.86 Å.", "The formation energy is relative to hcp Tl, α-U, O₂ molecules and solid Br₂.", "Its gap is called direct or indirect in the zone of the magnetic cell, which is twice as large as the crystal's primitive cell and folds its bands. r²SCAN puts the filled 5f levels of uranium too high and the empty ones too low, so the real gap may be much wider than r²SCAN's, as it was by 1.5 to 2 eV in our tests of three dioxides."]}, "run_times": {"relaxation_and_ground_state": ["r²SCAN+rVV10 single point, 7 runs (7 atoms): from 7 s (60 k-points, light settings) to 13 s (108 k-points, spin-polarised, light settings) on 4 vCPUs (AMD EPYC), summing to 74 s.", "r²SCAN+rVV10 single point, 9 runs (spin-polarised, light settings): from 6 s (14 atoms, 30 k-points) to 13 s (14 atoms, 64 k-points) on 16 vCPUs (AMD EPYC), summing to 74 s.", "r²SCAN+rVV10 relaxation, 5 runs (spin-polarised): from 28 s (7 atoms, 240 k-points, 2 steps) to 90 s (14 atoms, 120 k-points, 2 steps) on 16 vCPUs (AMD EPYC), summing to 4.3 min.", "r²SCAN+rVV10 single point with band energies, 3 runs (14 atoms, spin-polarised): from 13 s (3×3×3 k-mesh, bands at 13 k-points) to 43 s (120 k-points, bands at 125 k-points) on 16 vCPUs (AMD EPYC), summing to 79 s.", "r²SCAN+rVV10+SOC single point with band energies, 2 runs (14 atoms, 3×3×3 k-mesh): 39 s (with a search for the band edges over many further k-points) and 1.7 min (bands at 13 k-points) on 16 vCPUs.", "Together these used 2.5 vCPU-hours."]}}